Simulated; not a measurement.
{"formula": "Sr2NCl", "space_group": "R-3m", "property": "Bader charges", "method": {"name": "r²SCAN, with Bader's analysis of the density", "program": "our DFT code", "known_error": "In our tests on over 100 crystals, our DFT code's and VASP's mean charges of an element differed by 0.01 e in the median, and by about 0.3 e at most, in perchlorates, where our DFT code's match a calculation with all the electrons."}, "notes": ["A Bader charge is not an oxidation state: in a salt it's usually smaller, and in an alloy it also counts how the atoms share the space.", "Our own script averages the atoms' charges, and gives any maximum of the density on a bond between two like atoms of a non-metal or metalloid to those atoms.", "The remaining notes are on the crystal's structure and ground state.", "The gap in r²SCAN is typically 20 to 30% too narrow, by our tests."], "values": {"mean_charges_e": {"Sr": 1.44, "N": -2.01, "Cl": -0.87}, "mean_basin_volumes_Å3": {"Sr": 18.9, "N": 22.6, "Cl": 31.6}}, "structure": {"cell": {"a": 3.889, "c": 21.106}, "sites": [["Sr", "6c", 0, 0, 0.2698], ["N", "3a", 0, 0, 0], ["Cl", "3b", 0, 0, 0.5]], "relaxed_in": "r²SCAN", "starting_structure": "a measured one from the Crystallography Open Database"}, "ground_state": {"method": "r²SCAN", "program": "our DFT code", "energy_above_hull_meV_per_atom": 0, "magnetic_order": "none"}, "run_times": {"this_property": ["Our DFT code, r²SCAN single point with Bader charges (4 atoms, 500 k-points): 4 s on 4 vCPUs (AMD EPYC)."]}}